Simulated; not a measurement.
{"formula": "SrMnOSe", "space_group": "P2_1/m", "property": "orbital make-up of the electronic states", "method": {"name": "r²SCAN, with Löwdin's projections of the states", "program": "our DFT code", "known_error": "In our tests on 61 crystals, our DFT code and VASP agreed within 0.05 eV on a centre and 1 point on a share nine times in ten, but another choice of orbitals often changes a share by 10 to 60% of itself, and typically moves a centre by 0.1 eV, or by 0.3 for an early metal's d and 0.7 for a metal's p."}, "notes": ["Our DFT code projects the states on free atoms' orbitals, made orthogonal by Löwdin's method, and our own script averages over energy, so counts and shares are approximate.", "A shell's centre is the mean energy of the middle 80% of its filled states, over all its element's atoms, and its marks are the means around their 10% and 90% points. Its count includes its share of the bonds, so a formally empty shell has one too.", "What a shell has below the lowest energy that is counted, as in the 2s bands of N, O and F, is left out, so its count can be short.", "Energies are from the valence-band top, and states are counted down to −12 eV. A shell may have gaps between its marks, so its centre is a mean and needn't be a level. Weight in a distant band can pull a mark far out, and the centre too.", "The shares of the highest filled and the lowest empty state are means over any states that are degenerate with them. Those within 0.3 eV can differ, since a flatter band nearby can outweigh that state.", "The rest of the states lies in shells that aren't named, such as most elements' outer s, or in no orbital, as between the atoms. At the lowest empty state it is so large that the named shells are a poor description. Most metals' empty p shells aren't projected on, so their neighbours' counts and shares take in part of that weight.", "The empty d shell of Sr is projected on for the shares, and not for the counts.", "The d shell of Sr is wide enough to take in part of the neighbours' states, so its weight in the filled states can be too high.", "These states are calculated without spin–orbit coupling, which would split Se 4p.", "The remaining notes are on the crystal's structure and ground state.", "r²SCAN can choose the wrong magnetic order, or give one to a crystal that really has none."], "caution": "The crystal's structure or ground state is in some doubt; see the notes after the results.", "values": {"filled_shells": {"Mn 3d": {"electrons_per_atom": 5.4, "centre_eV": -2.42, "lower_mark_eV": -4.0, "upper_mark_eV": -0.5}, "O 2p": {"electrons_per_atom": 5.3, "centre_eV": -2.7, "lower_mark_eV": -4.0, "upper_mark_eV": -0.8}, "Se 4p": {"electrons_per_atom": 5.1, "centre_eV": -2.8, "lower_mark_eV": -4.3, "upper_mark_eV": -0.8}}, "shares_within_0.3_eV_of_the_valence_band_top_percent": {"Mn 3d": 44, "Se 4p": 28, "O 2p": 20, "Sr 4d": 4, "the rest": 5}, "shares_within_0.3_eV_of_the_conduction_band_bottom_percent": {"Mn 3d": 37, "Sr 4d": 23, "Se 4p": 4, "O 2p": 2, "the rest": 33}, "shares_of_the_highest_filled_state_percent": {"Mn 3d": 43, "Se 4p": 29, "O 2p": 19, "Sr 4d": 5, "the rest": 5}, "shares_of_the_lowest_empty_state_percent": {"Mn 3d": 10, "Sr 4d": 6, "Se 4p": 4, "the rest": 79}}, "structure": {"cell": {"a": 6.951, "b": 4.144, "c": 7.058, "beta": 118.63}, "sites": [["Sr", "2e", 0.1257, 0.25, 0.3666], ["Mn", "2e", 0.5602, 0.25, 0.1704], ["O", "2e", 0.8167, 0.25, 0.4401], ["Se", "2e", 0.6797, 0.25, 0.8797]], "relaxed_in": "r²SCAN", "starting_structure": "a calculated one from the Open Quantum Materials Database"}, "ground_state": {"method": "r²SCAN", "program": "our DFT code", "energy_above_hull_meV_per_atom": 70, "magnetic_order": "antiferromagnetic"}, "notes_on_the_results": {"notes": ["The remaining notes are on the crystal's structure and ground state.", "The crystal's relaxation began in space group P4/nmm with 8 atoms in the primitive cell, and didn't keep that symmetry.", "The pattern of the opposed spins is in doubt, since the order that was lowest in rougher runs seems to lack a change of structure by which the ground state gained.", "Without a U, the gap in r²SCAN of a compound with moments on an open d shell can be several times too narrow."]}, "run_times": {"this_property": ["Our DFT code, r²SCAN single point with density of states, 2 runs (16 atoms, 72 k-points, 560-point k-mesh for the density of states, spin-polarised): 2.8 to 3.0 min each on 16 vCPUs (AMD EPYC).", "Of these, the runs added for the analysis of the shells (methods run: r²SCAN) used 48 vCPU-minutes.", "Of these, the runs added for the analysis of the band edges (methods run: r²SCAN) used 45 vCPU-minutes.", "A calculation may also rest on runs that weren't added for it."]}}